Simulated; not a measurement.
{"formula": "MgF2", "space_group": "P4_2/mnm", "property": "an insulator's quasiparticle gap, with spin–orbit coupling", "method": {"name": "G₀W₀ with spin–orbit coupling, starting from the crystal as relaxed in r²SCAN", "program": "dft", "run_in": "G₀W₀ from r²SCAN", "as_run": ["G₀W₀ from r²SCAN, by the DFT code, on the structure that r²SCAN relaxed in the DFT code, with the screening's full dependence on frequency and without phonons."], "in_general": "One step of many-body perturbation theory corrects the band edges, usually r²SCAN's. With elements beyond Ni, each then moves as spin–orbit coupling moves it in r²SCAN. Excitons and phonons are left out. On 23 heavy-atom crystals it missed measured gaps by 0.2 eV on average and 0.9 at worst, mostly too wide. Beyond those, CsF's was 0.8 too narrow. Copper's filled d levels make gaps about 1 eV too narrow, probably partly because our basis is incomplete. The DFT code calculates the quasiparticle levels, and r²SCAN's with and without the coupling. Our own scripts extrapolate the first in plane waves and k-points, interpolate them onto the crystal's denser bands, and add the coupling's effect.", "caveats": ["Leaving out phonons usually makes such a gap too wide, but G₀W₀ itself can fall short here, and the two errors then partly cancel: against measured gaps with the phonons' narrowing removed, G₀W₀ from r²SCAN was 0.3 eV too narrow in MgO and 0.9 in LiF.", "No parameter was fitted to measurement, but r²SCAN is G₀W₀'s usual start here because it came nearest to measured gaps in tests, which may have included this crystal."]}, "notes": ["G₀W₀ from r²SCAN, by the DFT code, on the structure that r²SCAN relaxed in the DFT code, with the screening's full dependence on frequency and without phonons.", "Leaving out phonons usually makes such a gap too wide, but G₀W₀ itself can fall short here, and the two errors then partly cancel: against measured gaps with the phonons' narrowing removed, G₀W₀ from r²SCAN was 0.3 eV too narrow in MgO and 0.9 in LiF."], "values": {"band_gap_by_G₀W₀_in_eV": 12.57, "least_direct_gap_by_G₀W₀_in_eV": 12.57, "excess_of_the_least_direct_gap_over_the_band_gap_by_G₀W₀_in_eV": 0}, "structure": {"cell": {"a": 4.622, "c": 3.047}, "sites": [["Mg", "2a", 0, 0, 0], ["F", "4f", 0.3029, 0.3029, 0]], "relaxed_in": "r²SCAN", "starting_structure": "a measured one from the Crystallography Open Database"}, "notes_on_the_results": {"notes": ["Band gap by G₀W₀: 12.57 eV, direct, at Γ. No atom is heavy enough for spin–orbit coupling to matter, so it wasn't calculated.", "In r²SCAN, G₀W₀'s two edge states lie 8.07 eV apart. With bare exact exchange in place of r²SCAN's exchange and correlation they would lie 19.8 eV apart, so screening takes back 7.2 eV. The quasiparticles' weights Z are 0.83 at the top and 0.90 at the bottom.", "Convergence: 128 k-points, with the screening and the empty bands cut off at 100 eV, give an unconverged 11.74 eV. Extrapolating the mesh, from 64 and 128 points, changes that by −0.01 eV. Extrapolating the basis, by runs with harder PAW files and cutoffs of up to 400 eV on a coarser mesh, and by a remainder that is fitted to higher cutoffs in small cells, changes it by +0.84 eV. The numerical error is about ±0.11 eV, mostly from the basis."], "on_the_method": {"caveats": ["The numerical error is about ±0.11 eV, mostly from the basis."], "uncertainty_of_the_calculation": {"band gap": "0.11 eV"}}}, "run_times": {"this_calculation": ["G₀W₀@r²SCAN quasiparticle energies with their ground state, 6 runs (6 atoms): from 5 s (12 k-points, 172 bands, 100 eV screening cutoff) to 7.4 min (12 k-points, 1,206 bands, 400 eV screening cutoff) on 4 vCPUs (Intel Xeon), summing to 13 min.", "r²SCAN single point with band energies (6 atoms, 128 k-points, bands at 24 k-points): 2 s on 4 vCPUs (Intel Xeon).", "Together these used 51 vCPU-minutes."]}}